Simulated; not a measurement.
{"formula": "MgHgSe2", "space_group": "I-42d", "property": "band gap under pressure", "method": {"name": "r²SCAN+rVV10, from cells of slightly less and more volume with the shape and atoms relaxed, at 0 K", "program": "dft", "known_error": "In our tests of r²SCAN on nine mostly stiff crystals without moments, the gap's dE/d ln V was on average 1.0 eV from the measured one and its dE/dP 7 meV per GPa, though a soft crystal's error per GPa can be many times that."}, "notes": ["The slopes leave out spin–orbit coupling, which can change them.", "The remaining notes are on the crystal's structure and ground state.", "The gap in r²SCAN+rVV10 is typically 20 to 30% too narrow, by our tests."], "structure": {"cell": {"a": 6.01, "c": 12.147}, "sites": [["Mg", "4a", 0, 0, 0], ["Hg", "4b", 0, 0, 0.5], ["Se", "8d", 0.2347, 0.25, 0.125]], "relaxed_in": "r²SCAN+rVV10", "starting_structure": "a calculated one from the Alexandria database"}, "values": {"gap_slope_with_pressure_meV_per_GPa": 56.0, "gap_slope_with_log_volume_eV": -2.89, "least_direct_gap_slope_with_log_volume_eV": -2.89, "hydrostatic_bulk_modulus_GPa": 51.6}, "ground_state": {"method": "r²SCAN+rVV10", "program": "dft", "energy_above_hull_meV_per_atom": 36, "band_gap_eV": 1.21, "band_gap_with_spin_orbit_eV": 1.12, "magnetic_order": "none"}, "notes_on_the_results": {"notes": ["With 2% less and more volume (steps of 0.02 in ln V), and the shape and atoms relaxed, the pressure changes by +1.08 and −0.99 GPa, which is a bulk modulus of 51.6 GPa. Each 1% of volume changes a by 0.36% and c by 0.29%.", "The r²SCAN+rVV10 gap changes by +58 meV when squeezed and by −57 meV when stretched, so dE/d ln V is −2.89 eV and dE/dP is 56.0 meV per GPa.", "The gap stays direct, so the least direct gap has nearly the same slope."]}, "run_times": {"this_property": ["r²SCAN+rVV10 relaxation in a fixed cell, 5 runs (8 atoms, 200 k-points): from 8 s (1 step) to 14 s (3 steps) on 16 vCPUs (Intel Xeon), summing to 60 s.", "r²SCAN+rVV10 single point with band energies, 3 runs (8 atoms, 75 k-points): from 22 s (bands at 31 k-points) to 23 s (bands at 37 k-points) on 4 vCPUs (Intel Xeon), summing to 68 s.", "Together these used 21 vCPU-minutes."]}}